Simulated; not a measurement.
{"formula": "ScHfPd4Si2", "space_group": "Amm2", "property": "relaxed structure and formation energy", "method": {"name": "r²SCAN", "program": "dft", "known_error": "On alloys and other crystals with few anions or none in our tests, it missed measured formation enthalpies by 0.05 eV per atom and volumes by 1.5% on average. Its competing phases and elements may have used any of our builds. Put on one zero, their energies agreed within 0.13 meV per atom in nine of ten, but about one magnetic run in fifty ended in another state."}, "notes": ["A learned potential took the relaxation's first steps, and DFT finished it. No distortion of lower symmetry was looked for, except any that an order of spins or orbitals brings, so the crystal may be unstable against one.", "The values with spin–orbit coupling rest on a further run, with no atom moved. All the others leave it out.", "The hull is built from a list of measured and predicted phases of these elements, in the same method. Most of those were relaxed by a learned potential and then loosely by DFT, which in a few left the potential's cell as it was.", "In our tests the cohesive energies of 22 transition metals missed by 0.4 eV per atom on average, and a compound carries its elements' errors in proportion.", "The states at the Fermi level are averaged over about 0.1 eV.", "A label such as Pd1 counts that element's sites, in the structure's order.", "Our list of phases has no other structure of this formula, so none was compared."], "values": {"formation_energy_eV_per_atom": -0.888, "energy_above_hull_meV_per_atom": 44, "cohesive_energy_eV_per_atom": 5.4, "band_gap_eV": 0.0, "states_at_fermi_level_per_eV_per_atom": 0.39, "unenhanced_sommerfeld_coefficient_mJ_per_K2_per_mol_of_atoms": 0.92, "density_g_per_cm3": 9.25, "volume_Å3_per_atom": 15.83, "magnetic_order": "none", "formation_energy_with_spin_orbit_eV_per_atom": -0.886, "band_gap_with_spin_orbit_eV": 0.0, "states_at_fermi_level_with_spin_orbit_per_eV_per_atom": 0.39, "dimensions_of_bonding": 3, "is_polar": true, "nearest_neighbours_Å": {"Pd–Si": 2.44, "Hf–Si": 2.76, "Sc–Si": 2.77}, "neighbours": {"Sc": "3 Si (1 at 2.77 and 2 at 2.81 Å), 10 Pd (4 at 2.95, 4 at 2.99 and 2 at 3.29 Å) and 2 Hf at 3.64 Å", "Hf": "3 Si (1 at 2.76 and 2 at 2.81 Å), 10 Pd (4 at 2.94, 4 at 2.98 and 2 at 3.29 Å), 2 Sc at 3.64 Å and 2 Hf at 3.73 Å", "Pd1": "3 Si (1 at 2.44 and 2 at 2.49 Å), 4 Pd (1 at 2.78, 1 at 2.82 and 2 at 2.93 Å), 2 Hf at 2.94 Å and 3 Sc (2 at 2.99 and 1 at 3.29 Å)", "Pd2": "3 Si (1 at 2.45 and 2 at 2.48 Å), 4 Pd (1 at 2.75, 1 at 2.82 and 2 at 2.93 Å), 2 Sc at 2.95 Å and 3 Hf (2 at 2.98 and 1 at 3.29 Å)", "Si1": "6 Pd (2 at 2.45 and 4 at 2.49 Å) and 3 Sc (1 at 2.77 and 2 at 2.81 Å)", "Si2": "6 Pd (2 at 2.44 and 4 at 2.48 Å) and 3 Hf (1 at 2.76 and 2 at 2.81 Å)"}, "shortest_distances_of_other_pairs_Å": {"Sc–Sc": 3.73, "Si–Si": 3.73}, "lowest_mixture_of_other_formulas": [{"formula": "ScPd2Si", "space_group": "Pnma", "share_of_atoms": 0.5, "formation_energy_eV_per_atom": -0.954, "structure_is_by_analogy": true}, {"formula": "HfPdSi", "space_group": "Pnma", "share_of_atoms": 0.281, "formation_energy_eV_per_atom": -0.979, "structure_is_from": "the Materials Project"}, {"formula": "HfPd5Si", "space_group": "P4/mmm", "share_of_atoms": 0.219, "formation_energy_eV_per_atom": -0.819, "structure_is_from": "Alexandria"}], "energy_above_that_mixture_meV_per_atom": 44}, "structure": {"cell": {"a": 6.981, "b": 3.733, "c": 9.72}, "sites": [["Sc", "2a", 0, 0, 0], ["Hf", "2b", 0.5, 0, 0.1053], ["Pd", "4c", 0.1992, 0, 0.6927], ["Pd", "4c", 0.3029, 0, 0.4125], ["Si", "2a", 0, 0, 0.2845], ["Si", "2b", 0.5, 0, 0.8211]], "relaxed_in": "r²SCAN", "before_relaxation": {"source": "a calculated one from the Open Quantum Materials Database", "space_group": "Amm2", "cell": {"a": 7.004, "b": 3.751, "c": 9.757}, "sites": [["Sc", "2a", 0, 0, 0], ["Hf", "2b", 0.5, 0, 0.1068], ["Pd", "4c", 0.2, 0, 0.6927], ["Pd", "4c", 0.3021, 0, 0.4141], ["Si", "2a", 0, 0, 0.2839], ["Si", "2b", 0.5, 0, 0.8239]]}}, "notes_on_the_results": {"notes": ["The formation energy is relative to hcp Sc (ferromagnetic in r²SCAN, unlike the real metal; the moments lower that metal by about 40 meV per Sc atom), hcp Hf, fcc Pd (ferromagnetic in r²SCAN, unlike the real metal; the moments lower that metal by about 10 meV per Pd atom) and diamond Si.", "No lower state came from starting with parallel spins."]}, "run_times": {"relaxation_and_ground_state": ["The learned potential PET-MAD, first guess at the structure, which DFT may not use (8 atoms): 17 s on 4 vCPUs (AMD EPYC).", "r²SCAN single point, 5 runs (8 atoms): from 13 s (240 k-points, light settings) to 32 s (240 k-points, spin-polarised, light settings) on 4 vCPUs, summing to 2.0 min.", "r²SCAN relaxation, 2 runs (8 atoms): 12 s (288 k-points, 6 steps) and 17 s (750 k-points, 4 steps) on 16 vCPUs (AMD EPYC).", "r²SCAN single point with band energies (8 atoms, 384 k-points, bands at 295 k-points): 16 s on 16 vCPUs (AMD EPYC).", "r²SCAN single point with density of states (8 atoms, 144 k-points, 1,152-point k-mesh for the density of states): 25 s on 4 vCPUs (AMD EPYC).", "r²SCAN+SOC single point with density of states (8 atoms, 144 k-points, 1,152-point k-mesh for the density of states): 28 s on 16 vCPUs (AMD EPYC).", "Together these used 30 vCPU-minutes."]}}